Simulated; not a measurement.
{"formula": "Sr3Mn2VO9", "space_group": "P2/c", "property": "refractive index and optical absorption", "method": {"name": "r²SCAN+U by independent particles, moved to HSE06's gap, without excitons, local fields, phonons or spin–orbit coupling", "program": "dft", "known_error": "We have no test on magnets, and in our tests on 54 other crystals with direct gaps over 1.2 eV, it missed the refractive index measured below the gap by 3% on average."}, "notes": ["HSE06 can hold up moments and open a false gap in a compound that is really a metal, as many with one d electron or a mixed valence are.", "The onsets share the error of HSE06's gap. In our tests on 44 magnetic insulators of 3d metals, HSE06 missed the measured gap, mostly an edge of absorption, by 0.7 eV on average, and was usually too wide.", "The remaining notes are on the crystal's structure and ground state.", "In our tests on oxides, the gap in r²SCAN with a U missed measured ones by 0.5 eV on average, and was about as often too wide as too narrow.", "r²SCAN+U can choose the wrong magnetic order, or give one to a crystal that really has none."], "caution": "Some of these results are doubtful; see the notes after them.", "values": {"refractive_index_at_long_wavelengths": 2.76, "electronic_permittivity": 7.63, "refractive_index_at_589_nm": 3.22, "refractive_index_at_589_nm_by_polarisation": {"at 24° from c": 2.98, "along b": 3.21, "at 24° from a": 3.49}, "birefringence_at_long_wavelengths": 0.17, "birefringence_at_589_nm": 0.502, "abbe_number": null, "onset_of_direct_absorption_at_1_per_μm_eV": 1.33, "onset_above_band_gap_eV": 0.05, "onset_of_direct_absorption_at_10_per_μm_eV": 1.88, "direct_absorption_at_589_nm_per_μm": 18, "efficiency_of_an_ideal_solar_cell_0.5_μm_thick_by_direct_absorption_percent": 31.4}, "structure": {"cell": {"a": 6.665, "b": 5.476, "c": 9.388, "beta": 90.66}, "sites": [["Sr", "2e", 0, 0.2453, 0.25], ["Sr", "4g", 0.3286, 0.2424, 0.5837], ["Mn", "4g", 0.1628, 0.2493, 0.9175], ["V", "2f", 0.5, 0.2589, 0.25], ["O", "2a", 0, 0, 0], ["O", "2c", 0, 0.5, 0], ["O", "2e", 0, 0.7367, 0.25], ["O", "4g", 0.3348, 0.0161, 0.8321], ["O", "4g", 0.3363, 0.2444, 0.087], ["O", "4g", 0.3413, 0.4741, 0.3326]], "relaxed_in": "r²SCAN+U (U = 1.7 eV on Mn and 1 eV on V)", "starting_structure": "a calculated one from the Alexandria database"}, "ground_state": {"method": "r²SCAN+U", "program": "dft", "energy_above_hull_meV_per_atom": 48, "magnetic_order": "antiferromagnetic"}, "notes_on_the_results": {"notes": ["Every transition is moved up by 0.76 eV, which makes the least direct gap 1.30 eV, as in HSE06. The band gap in HSE06 is 1.27 eV, and without phonons nothing is absorbed between the two.", "The transition across r²SCAN+U's least direct gap is weak: its Kane energy 2|p|²/m is 0.26 eV, as a mean over polarisations. The first transition at that point whose mean Kane energy is 1 eV or more lies 2.55 eV higher.", "Some polarisation reaches 1 per μm at 1.30 eV, and at 1.73 eV all of them do, a spread of 0.43 eV. The first polarisation lies at 35° from c and the last along b, 90° apart.", "Up to 8 eV, the mean ε₂, smoothed by 0.1 eV, has peaks of 5.2 at 2.2 eV, 5.8 at 2.8 eV, 7.4 at 4.0 eV and 4.9 at 5.7 eV.", "Light of 589 nm lies above the direct gap, so the index there is the real part of a complex one, which we haven't tested and which can change fast with the wavelength. The mean index doesn't rise from 656 nm to 486, where it is 3.12 and 2.95, so it has no Abbe number.", "Sunlight (AM1.5G) offers 36.7 mA/cm² above the band gap of 1.27 eV, of which a film 500 nm thick on a mirror, with no reflection at its front, absorbs 35.0. With only the radiative loss of a perfect absorber with that gap, a film's efficiency would be 31.4%. That is as uncertain as the absorption near the edge.", "The shift exceeds the gap that it corrects, so the strength of the absorption near the edge is uncertain. Where that absorption is strong, the index is uncertain too, even at long wavelengths. In a magnet one shift for all transitions is crude, and those within an ion's own shell, which colour many such crystals, are missing.", "The remaining notes are on the crystal's structure and ground state.", "The crystal's relaxation began in space group P-3m1 with 15 atoms in the primitive cell, and didn't keep that symmetry.", "Against the structure on which the magnetic orders were first compared, the lowest one's relaxation shifts atoms by up to 0.12 Å."]}, "run_times": {"this_property": ["HSE06 single point with band energies (60 atoms, 12 k-points, bands at 7 k-points, spin-polarised): 2.2 min on 32 vCPUs (AMD EPYC).", "r²SCAN+U single point with independent-particle optics (60 atoms, 72 k-points, 531 bands, k·p interpolation between the k-points, spin-polarised): 8.1 min on 16 vCPUs (AMD EPYC).", "r²SCAN+U single point with independent-particle optics (60 atoms, 72 k-points, 1 k-point for the optics, 194 empty bands, spin-polarised): 3.4 min on 16 vCPUs (AMD EPYC).", "Together these used 4.2 vCPU-hours."]}}